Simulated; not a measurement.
{"formula": "SbAsTe3", "space_group": "Pnma", "property": "band gap", "method": {"name": "HSE06, without phonons or spin–orbit coupling, but for the values that name the coupling", "program": "dft", "known_error": "In our tests on 27 semiconductors to which it gave under 1 eV, HSE06 missed the measured gap by 0.2 eV on average."}, "notes": ["HSE06's band edges were sought on its k-mesh, at points where the ground state's bands lie at or near their edges, and where its own levels pointed to a narrower gap. So a place that symmetry doesn't fix is usually taken from those bands, and is only rough.", "The change that spin–orbit coupling makes to the gap is from HSE06 made self-consistent with it.", "In our tests on 16 gaps under 4 eV, HSE06 with the coupling was 0.2 eV narrower than measured on average, and it can be 1 eV narrower in an ionic crystal.", "Coordinates of k are in the reciprocal axes of the conventional cell."], "caution": "The crystal's structure or ground state is in some doubt; see the notes after the results.", "structure": {"cell": {"a": 11.629, "b": 4.144, "c": 13.36}, "sites": [["Sb", "4c", 0.1664, 0.25, 0.0345], ["As", "4c", 0.0434, 0.25, 0.6205], ["Te", "4c", 0.1413, 0.25, 0.442], ["Te", "4c", 0.3241, 0.25, 0.2055], ["Te", "4c", 0.464, 0.25, 0.6371]], "relaxed_in": "r²SCAN+rVV10", "starting_structure": "a calculated one from the Alexandria database"}, "values": {"band_gap_eV": 0.72, "gap_type": "indirect", "valence_top_at": "near k = (0.28, 0, 0)", "conduction_bottom_at": "zone-boundary point k = (0.5, 0, 0.5)", "least_direct_gap_eV": 0.83, "least_direct_gap_at": "near k = (0.29, 0, 0.05)", "band_gap_with_spin_orbit_eV": 0.57, "least_direct_gap_with_spin_orbit_eV": 0.63}, "ground_state": {"method": "r²SCAN+rVV10", "program": "dft", "energy_above_hull_meV_per_atom": 31, "band_gap_eV": 0.49, "band_gap_with_spin_orbit_eV": 0.38, "magnetic_order": "none"}, "notes_on_the_results": {"notes": ["At their nearest, the two edges' k-points lie 0.26 Å⁻¹ apart.", "The coupling changes the ground state's gap by at most a third, and on average narrows its direct gaps by under a third of the least one, so the bands are taken not to be inverted by it.", "The remaining notes are on the crystal's structure and ground state.", "Another structure of this formula, one from Alexandria in space group Pnma too, whose strongest bonds, judged by their lengths, form chains, lies 20 meV per atom below the crystal.", "The ground state's band edges weren't searched for again with spin–orbit coupling, so its gap with that may be too wide."]}, "run_times": {"this_property": ["HSE06 single point with band energies, 2 runs (20 atoms, 24 k-points, bands at 9 k-points): 49 to 52 s each on 32 vCPUs (AMD EPYC).", "HSE06 single point with band energies (20 atoms, 6 k-points, bands at 12 k-points): 46 s on 16 vCPUs (AMD EPYC).", "HSE06+SOC single point with band energies (20 atoms, 24 k-points, bands at 3 k-points): 4.1 min on 32 vCPUs (AMD EPYC).", "Together these used 3.3 vCPU-hours."]}}